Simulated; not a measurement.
{"formula": "DyNi4B", "space_group": "P6/mmm", "property": "optical response and colour of a metal", "method": {"name": "r²SCAN", "program": "our DFT code", "known_error": "In our tests on 21 metals, its reflectance near 633 nm missed the measured one by 4 percentage points in the median, but by 19 to 28 in copper, TiN and AuAl₂, and in an earlier test by 38 in VN."}, "notes": ["The spectrum is that of independent particles, without local fields or spin–orbit coupling. The free electrons' damping isn't calculated, but taken as 0.1 eV. The transitions between bands are smeared by 0.1 eV, and their lifetimes, which would smooth peaks and dips, are left out.", "A reflectance is a flat surface's at normal incidence, and the colour is that of its mirror reflection in daylight. They and ε are means over polarisations. The film is free-standing and has that mean ε, and the sunlight is AM1.5G. The sphere is far smaller than the wavelength, and a value for a range is a mean over photon energy.", "The 4f electrons of Dy are held in the core, so every transition from or to them is missing.", "The lowest plasmon is taken as the first energy at which ε₁ rises through zero with an ε₂ under 2, or under 5 if that zero is sharp. The strongest peak of energy loss can lie far higher. Over 8 eV ε₁ often grazes zero, so the plasmon can be many eV wide, and another zero could have counted. Its energy hasn't been tested against measurement.", "The remaining notes are on the crystal's structure and ground state.", "Dy is calculated as trivalent, with its 4f electrons held in the core, so their moment and levels are left out. Its PAW file is pslibrary's, regenerated with an added f projector that was set by agreement with VASP."], "values": {"unscreened_plasma_energy_of_free_electrons_eV": 3.69, "least_unscreened_plasma_energy_over_polarisations_eV": 2.9, "polarisation_of_plasmon_and_onset": "along c", "lowest_plasmon_eV": 14.85, "interband_onset_eV": null, "reflectance_percent": {"450 nm": 58, "550 nm": 62, "633 nm": 63, "650 nm": 62}, "permittivity_at_633_nm": {"ε1": -5.9, "ε2": 27}, "interband_ε2": {"0.5 eV": 78, "0.75 eV": 62, "1 eV": 45, "1.25 eV": 31, "1.5 eV": 29, "2 eV": 26, "3 eV": 11, "5 eV": 7.0}, "plasmonic_quality_−ε1/ε2_at_633_nm": 0.22, "colour_CIELAB": {"L*": 83, "a*": 0, "b*": 4, "C*": 4}, "sunlight_absorbed_by_an_opaque_piece_percent": 37, "daylight_through_a_10_nm_film_percent": 20, "width_of_hyperbolic_range_eV": 0.0, "absorption_of_a_small_sphere_in_water_um2_per_um3": {"400 to 700 nm": 16, "700 to 1350 nm": 4.4}, "mean_interband_ε2_from_800_to_2500_nm": 46}, "structure": {"cell": {"a": 4.93, "c": 6.88}, "sites": [["Dy", "1a", 0, 0, 0], ["Dy", "1b", 0, 0, 0.5], ["Ni", "2c", "1/3", "2/3", 0], ["Ni", "6i", 0.5, 0, 0.2915], ["B", "2d", "1/3", "2/3", 0.5]], "relaxed_in": "r²SCAN", "starting_structure": "a calculated one from the Materials Project"}, "ground_state": {"method": "r²SCAN", "program": "our DFT code", "energy_above_hull_meV_per_atom": 0, "magnetic_order_without_4f_moments": "none"}, "notes_on_the_results": {"notes": ["The free electrons' plasma energy is 3.69 eV (2.9 across c and 4.9 along c). The plasmon is given for light polarised along c, where the crystal conducts best. That polarisation's ε₁ first rises through zero at 4.64 eV, but with an ε₂ of 6.6 that is too damped to count as a plasmon. The lowest zero that is sharp, or has little loss, is the plasmon at 14.85 eV.", "For light polarised along c, the ε₂ of the transitions between bands is already over 1 at 0.3 eV, the lowest energy that is looked at, so no onset is given. A clear window, in which it stays under 1 just above the plasmon, is looked for only where the plasmon lies under 5 eV.", "At 633 nm, depending on the polarisation, it reflects 61% across c and 67% along c, a contrast of 6 points.", "The absorption of a small sphere of it in water has no strong, clear peak between 0.5 and 5 eV, but rises to 75 μm² per μm³ by 5 eV. The sphere's plasmon needs ε₁ near −3.5 and a small ε₂.", "From 0.36 eV to 0.84 eV, ε₁ is negative for one polarisation and positive for another, and that is the widest of several such stretches. But to count as hyperbolic it has to be larger in size than ε₂ in both, and no such range is 0.05 eV wide. Within that stretch it comes nearest at 0.67 eV, where ε is 7.6 + 64i across c and −35 + 70i along c."]}, "run_times": {"this_property": ["Our DFT code, r²SCAN single point with independent-particle optics (12 atoms, 567 k-points, 97 empty bands): 40 min on 4 vCPUs (AMD EPYC)."]}}